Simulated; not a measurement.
{"material": "amorphous SiO₂/largely crystalline HfO₂ with an oxide layer of 75% Ta and 25% Pm", "family": "dipole layers between amorphous silica and largely crystalline hafnia", "design": {"dopant": "Pm", "codopant": "Ta", "share": 75}, "added_cations_1e14_per_cm2": {"Pm": 1.81, "Ta": 5.44}, "method": "Learned potentials made this structure. NEP89 quenched the two films, and PET-MAD relaxed them, and then, with every mass set to 25 u, melted the middle of the stack at 5000 K, held it at 3200 K for 4.5 ps, cooled it to 1400 K in 9 ps and then to 100 K, and relaxed it. r²SCAN in our DFT code at 500 eV (PAW, Γ point, dipole correction) then relaxed it for up to 12 steps, towards 0.12 eV/Å. Atoms tagged 0 stayed where the potentials put them, and those tagged 2 moved as one body. The undoped stacks' and crystalline oxides' values were calculated beforehand in our DFT code, with the same PAW files. A threshold shift is the vacuum step of a blank, which is the same stack with a layer of HfO₂, less this stack's. The learned potential is poor for open 4f shells, so it melted La in place of Pm, and only the DFT relaxation tells the two apart. There Pm is trivalent, with its 4f electrons held in the core, so their levels are left out of the gap.", "check_against_measurements": "This method missed its check: for six elements, differences between mean shifts were 0.32 V off, where 0.25 was allowed and predicting no change gives 0.44. That supports a large change's direction, and not its size. The other quantities are unchecked. No measured shift was compared for Pm.", "limits": "There is no silicon channel, gate metal or fixed charge, and the layer was put at the interface by hand. The potentials have no explicit long-range electrostatics. PET-MAD's energies favour large dipoles more than r²SCAN's do, so it probably exaggerates differences between layers. The slab's free faces can set its gap. The melt's height is fixed by an assumed volume for each oxide, which the added thickness mostly repeats.", "note": "This is one small glass. Its step scatters from glass to glass by 0.6 to 1.2 V, depending on the layer, so only the mean of many is a prediction. A state's shares are as our DFT code divides it among the atoms, and another division would give other shares.", "caution": "Some of these results are doubtful; see the notes after them.", "zero_of_the_shifts": "The blank only adds HfO₂ to HfO₂, which should shift nothing, yet its vacuum step lies 0.26 ± 0.05 V from that of the stack with no layer, for an unknown cause. So the zero of these shifts is unsure by about that much, and those from the blank were mostly more negative than the measured ones. This layer's mean shift is negative from the blank and positive from the stack with no layer, so the calculation doesn't show which way it moves a threshold.", "threshold_shift_of_all_cells_V": {"mean": -0.23, "standard_error": 0.068, "cells": 128, "mean_from_the_stack_with_no_layer": 0.035}, "r2SCAN": {"vacuum_step_hafnia_less_silica_eV": -1.456, "slab_gap_eV": 3.913, "highest_filled_state_shares": {"Si": 0.02, "O": 0.95, "Hf": 0.0, "Ta": 0.0, "Pm": 0.03}, "lowest_empty_state_shares": {"Si": 0.01, "O": 0.37, "Hf": 0.05, "Ta": 0.55, "Pm": 0.02}, "threshold_shift_V": 0.084, "largest_force_left_eV_per_angstrom": 0.066, "dopants": {"Pm": {"effective_coordination_number": 4.85, "oxygen_bond_angstrom": 2.349, "share_of_its_oxygens_on_Si": 0.42, "share_of_its_oxygens_on_Hf": 0.25}, "Ta": {"effective_coordination_number": 4.65, "oxygen_bond_angstrom": 1.911, "share_of_its_oxygens_on_Si": 0.28, "share_of_its_oxygens_on_Hf": 0.48}}, "Si_O_Si_bridges": 43, "oxygens_on_one_Si": 10, "O_O_bonds": 0}, "structure_from_the_learned_potentials": {"cell_angstrom": [10.5, 10.5, 30.0], "elements": "Si Si Si O Si O Si O O O O Si Si Si Si O O Si O Si Si O O Si O Si O O Si O O Si O Si O Si Si O Si Si Si O O O O O O O O Si O O O O Si O O O O O O O O O O O O O O O O O O Hf Hf O O O O O O O O O Hf O O O O O O O O Hf O O O Hf O Hf O O Hf O Hf Hf Hf O O O Hf O O Hf Hf O O Hf O O Hf Hf O O O Hf Hf O O Hf Hf O Hf O O O O Hf Hf O O Hf O O O O O O O O O O Ta O Ta Ta O O O Ta O O Ta O O Pm Ta O Pm O", "tags": "10111100011101110101110110100110100001000111000001010100100100000101011121111211211122212221211122121122112222222211222211212111121121211212122111111111111111111111111111", "positions_angstrom": [[2.938, 7.007, 13.238], [4.583, 10.281, 6.32], [4.465, 6.14, 10.69], [0.745, 1.578, 11.168], [0.919, 8.977, 11.796], [7.307, 3.647, 10.242], [7.96, 3.932, 8.706], [3.571, 0.845, 5.562], [2.392, 4.998, 7.824], [1.771, 5.938, 16.367], [5.678, 6.843, 9.862], [9.827, 7.14, 14.29], [2.43, 1.911, 6.079], [4.691, 2.374, 12.948], [5.661, 3.232, 10.312], [3.003, 0.828, 10.066], [4.439, 0.126, 7.923], [1.462, 5.131, 14.952], [9.932, 1.533, 7.579], [8.332, 6.283, 11.968], [9.807, 0.844, 11.381], [4.183, 6.712, 12.21], [4.771, 2.489, 9.101], [2.271, 1.09, 11.474], [4.794, 4.568, 10.69], [3.667, 1.329, 8.725], [3.074, 6.473, 9.946], [2.744, 3.464, 5.651], [8.448, 7.494, 6.877], [0.206, 8.446, 14.606], [3.713, 7.592, 14.571], [3.612, 7.319, 6.608], [2.464, 5.55, 13.769], [7.721, 10.218, 6.139], [0.664, 5.128, 5.959], [2.115, 6.365, 8.656], [6.062, 6.389, 8.346], [8.618, 4.731, 12.473], [2.249, 4.91, 6.2], [8.604, 1.15, 8.432], [9.87, 1.815, 5.975], [4.965, 3.821, 13.641], [0.398, 8.404, 10.354], [8.784, 6.566, 10.409], [9.361, 3.34, 5.638], [0.924, 1.578, 5.51], [7.606, 2.42, 8.248], [9.434, 7.773, 8.155], [8.337, 8.736, 5.837], [10.015, 7.268, 9.576], [4.711, 6.505, 7.486], [5.606, 2.259, 11.592], [7.852, 10.403, 7.752], [10.104, 9.923, 12.133], [9.651, 4.77, 6.381], [9.295, 4.494, 7.954], [0.622, 6.163, 9.209], [6.132, 10.405, 5.794], [3.072, 6.178, 5.551], [9.441, 7.206, 12.736], [4.128, 8.732, 6.021], [7.008, 7.414, 7.571], [8.808, 6.131, 6.047], [6.715, 4.896, 8.336], [2.352, 7.602, 7.617], [1.662, 7.717, 12.552], [8.712, 0.802, 5.396], [2.144, 10.045, 12.007], [2.51, 1.845, 7.706], [9.028, 0.776, 9.953], [6.871, 6.571, 12.506], [0.408, 3.308, 13.353], [8.577, 1.684, 24.531], [3.35, 6.892, 20.433], [8.194, 10.383, 20.471], [9.809, 4.935, 17.188], [1.933, 1.872, 20.511], [8.547, 3.434, 22.577], [1.813, 3.626, 15.375], [7.061, 5.088, 16.657], [0.892, 8.67, 24.604], [4.505, 8.697, 20.856], [7.104, 1.822, 20.625], [2.001, 5.165, 20.026], [4.701, 5.172, 23.061], [8.58, 8.676, 24.54], [8.544, 10.423, 22.585], [4.481, 3.54, 18.914], [5.821, 3.425, 22.764], [3.331, 1.676, 24.543], [8.55, 6.934, 22.575], [4.444, 1.735, 20.906], [0.577, 6.928, 22.775], [3.157, 3.521, 20.468], [1.486, 3.255, 18.13], [9.538, 5.075, 21.005], [3.332, 8.667, 24.531], [7.291, 6.925, 24.157], [9.278, 2.97, 18.707], [9.957, 5.18, 23.062], [6.815, 3.059, 18.108], [7.34, 5.242, 19.659], [7.285, 3.43, 24.157], [3.298, 6.906, 22.583], [8.56, 6.811, 20.428], [3.051, 10.435, 20.467], [9.957, 8.675, 23.074], [3.291, 10.429, 22.586], [3.292, 3.416, 22.577], [3.33, 5.163, 24.537], [9.957, 1.678, 23.069], [0.89, 1.678, 24.599], [0.887, 5.178, 24.595], [7.288, 10.427, 24.165], [5.715, 8.807, 19.048], [10.486, 8.692, 17.357], [0.569, 3.428, 22.778], [2.042, 10.423, 24.174], [6.141, 8.673, 24.589], [0.57, 10.425, 22.791], [8.356, 3.446, 20.457], [5.698, 5.066, 18.25], [6.136, 5.176, 24.586], [9.649, 10.41, 19.174], [8.577, 5.184, 24.528], [0.958, 5.436, 18.266], [5.653, 1.684, 19.21], [6.877, 0.05, 18.874], [4.43, 0.013, 19.021], [2.04, 6.919, 24.168], [0.472, 8.756, 19.329], [1.65, 10.42, 19.017], [4.7, 1.677, 23.067], [10.169, 6.786, 19.16], [6.138, 1.682, 24.59], [9.691, 8.637, 20.949], [7.246, 8.494, 20.442], [4.708, 8.671, 23.064], [0.374, 1.603, 19.197], [5.816, 10.426, 22.78], [2.237, 8.9, 16.221], [2.041, 3.424, 24.166], [5.823, 6.922, 22.766], [4.355, 5.153, 21.038], [8.461, 7.198, 15.187], [6.325, 9.087, 15.256], [8.627, 3.075, 15.306], [4.612, 8.596, 17.236], [7.285, 8.088, 17.806], [3.123, 2.07, 12.425], [9.005, 10.15, 15.766], [3.635, 1.603, 16.818], [8.374, 3.784, 17.04], [9.687, 1.786, 20.937], [9.193, 3.228, 13.427], [7.828, 8.717, 16.143], [0.385, 1.104, 17.117], [5.068, 1.175, 13.931], [1.72, 0.682, 15.129], [1.939, 2.123, 16.466], [2.02, 8.54, 20.657], [8.855, 1.695, 12.392], [0.459, 9.82, 15.964], [10.477, 5.675, 14.58], [2.325, 7.159, 18.45], [4.167, 10.241, 15.269], [3.306, 7.382, 16.759], [4.522, 5.829, 16.666], [5.722, 5.771, 14.326], [4.98, 6.787, 19.14]]}, "structure_after_r2SCAN": {"cell_angstrom": [10.5, 10.5, 30.0], "elements": "Si Si Si O Si O Si O O O O Si Si Si Si O O Si O Si Si O O Si O Si O O Si O O Si O Si O Si Si O Si Si Si O O O O O O O O Si O O O O Si O O O O O O O O O O O O O O O O O O Hf Hf O O O O O O O O O Hf O O O O O O O O Hf O O O Hf O Hf O O Hf O Hf Hf Hf O O O Hf O O Hf Hf O O Hf O O Hf Hf O O O Hf Hf O O Hf Hf O Hf O O O O Hf Hf O O Hf O O O O O O O O O O Ta O Ta Ta O O O Ta O O Ta O O Pm Ta O Pm O", "tags": "10111100011101110101110110100110100001000111000001010100100100000101011121111211211122212221211122121122112222222211222211212111121121211212122111111111111111111111111111", "positions_angstrom": [[2.834, 6.921, 13.187], [4.583, 10.281, 6.32], [4.456, 6.109, 10.682], [0.68, 1.601, 11.139], [0.887, 9.005, 11.774], [7.289, 3.638, 10.243], [7.96, 3.932, 8.706], [3.571, 0.845, 5.562], [2.392, 4.998, 7.824], [1.538, 6.014, 16.253], [5.673, 6.829, 9.871], [9.628, 7.159, 14.258], [2.43, 1.911, 6.079], [4.568, 2.367, 12.939], [5.65, 3.211, 10.33], [2.965, 0.818, 10.042], [4.439, 0.126, 7.923], [1.233, 5.117, 14.878], [9.932, 1.533, 7.579], [8.311, 6.182, 11.903], [9.76, 0.844, 11.379], [4.127, 6.614, 12.223], [4.771, 2.489, 9.101], [2.213, 1.122, 11.428], [4.768, 4.543, 10.668], [3.667, 1.329, 8.725], [3.073, 6.475, 9.942], [2.744, 3.464, 5.651], [8.448, 7.494, 6.877], [0.078, 8.413, 14.584], [3.624, 7.416, 14.546], [3.612, 7.319, 6.608], [2.199, 5.51, 13.655], [7.721, 10.218, 6.139], [0.664, 5.128, 5.959], [2.115, 6.365, 8.656], [6.062, 6.389, 8.346], [8.862, 4.674, 12.238], [2.249, 4.91, 6.2], [8.604, 1.15, 8.432], [9.87, 1.815, 5.975], [4.839, 3.792, 13.675], [0.351, 8.422, 10.346], [8.734, 6.563, 10.357], [9.361, 3.34, 5.638], [0.924, 1.578, 5.51], [7.606, 2.42, 8.248], [9.434, 7.773, 8.155], [8.337, 8.736, 5.837], [9.995, 7.263, 9.573], [4.711, 6.505, 7.486], [5.569, 2.266, 11.636], [7.852, 10.403, 7.752], [10.068, 9.931, 12.14], [9.651, 4.77, 6.381], [9.295, 4.494, 7.954], [0.624, 6.173, 9.226], [6.132, 10.405, 5.794], [3.072, 6.178, 5.551], [9.291, 7.226, 12.696], [4.128, 8.732, 6.021], [7.008, 7.414, 7.571], [8.808, 6.131, 6.047], [6.715, 4.896, 8.336], [2.352, 7.602, 7.617], [1.631, 7.754, 12.53], [8.712, 0.802, 5.396], [2.091, 10.088, 11.986], [2.51, 1.845, 7.706], [8.985, 0.768, 9.957], [6.847, 6.233, 12.522], [0.38, 3.232, 13.53], [8.285, 1.669, 24.45], [3.134, 6.87, 20.344], [7.955, 10.415, 20.373], [9.63, 4.91, 17.136], [1.665, 1.847, 20.503], [8.254, 3.42, 22.495], [1.734, 3.7, 15.469], [6.87, 5.115, 16.554], [0.6, 8.655, 24.523], [4.266, 8.679, 20.777], [6.834, 1.842, 20.508], [1.746, 5.198, 19.969], [4.409, 5.157, 22.979], [8.288, 8.661, 24.459], [8.252, 10.408, 22.503], [4.268, 3.549, 18.867], [5.529, 3.41, 22.683], [3.039, 1.662, 24.461], [8.257, 6.919, 22.494], [4.178, 1.711, 20.799], [0.284, 6.913, 22.694], [2.87, 3.512, 20.363], [1.357, 3.248, 18.18], [9.279, 5.077, 20.918], [3.04, 8.652, 24.45], [6.998, 6.91, 24.076], [9.046, 2.95, 18.629], [9.665, 5.165, 22.981], [6.579, 3.042, 17.972], [7.143, 5.224, 19.528], [6.993, 3.415, 24.076], [3.005, 6.891, 22.501], [8.334, 6.819, 20.331], [2.836, 10.419, 20.393], [9.665, 8.66, 22.992], [2.999, 10.414, 22.505], [3.0, 3.401, 22.496], [3.038, 5.148, 24.456], [9.665, 1.663, 22.988], [0.598, 1.663, 24.518], [0.595, 5.163, 24.513], [6.996, 10.412, 24.084], [5.52, 8.779, 18.976], [10.43, 8.727, 17.281], [0.277, 3.413, 22.697], [1.749, 10.408, 24.093], [5.849, 8.658, 24.507], [0.278, 10.41, 22.71], [8.104, 3.444, 20.367], [5.488, 5.037, 18.155], [5.844, 5.161, 24.505], [9.426, 10.406, 19.084], [8.285, 5.169, 24.446], [0.758, 5.482, 18.188], [5.381, 1.678, 19.09], [6.657, 0.055, 18.77], [4.212, -0.039, 18.936], [1.748, 6.904, 24.086], [0.255, 8.772, 19.278], [1.439, 10.431, 18.966], [4.408, 1.662, 22.985], [9.963, 6.81, 19.068], [5.846, 1.668, 24.508], [9.443, 8.628, 20.869], [7.014, 8.504, 20.379], [4.416, 8.656, 22.983], [0.152, 1.605, 19.144], [5.524, 10.412, 22.699], [2.174, 8.917, 16.06], [1.749, 3.409, 24.084], [5.53, 6.907, 22.685], [4.086, 5.127, 20.96], [8.239, 7.293, 15.118], [6.203, 9.355, 15.335], [8.42, 3.108, 15.219], [4.479, 8.53, 17.148], [7.179, 8.109, 17.769], [3.029, 2.172, 12.324], [8.943, 10.2, 15.706], [3.579, 1.634, 16.88], [8.163, 3.794, 16.954], [9.406, 1.757, 20.854], [9.159, 3.241, 13.395], [7.703, 8.82, 16.125], [0.282, 1.143, 17.06], [4.803, 1.138, 13.923], [1.693, 0.734, 15.14], [1.863, 2.154, 16.484], [1.788, 8.516, 20.576], [8.817, 1.69, 12.4], [0.376, 9.842, 15.884], [10.22, 5.65, 14.544], [2.176, 7.133, 18.351], [4.046, 10.325, 15.434], [3.151, 7.34, 16.642], [4.33, 5.762, 16.586], [5.554, 5.711, 14.309], [4.805, 6.755, 19.078]]}, "notes_on_the_results": {"known_limit": "Where our DFT code holds a lanthanide's 4f shell in the core, it uses pslibrary's PAW files with an added f projector. That projector was set by agreement with VASP, so a repeat in VASP isn't wholly independent. "}, "run_times": ["melt and quench of 2 cells with the learned potential PET-MAD, 64 runs (170 atoms): 2,063 to 6,745 s each on 4 vCPUs (AMD EPYC, Intel Xeon).", "r²SCAN relaxation in our DFT code, 128 runs (170 atoms): 132 to 729 s each on 16 vCPUs (AMD EPYC, Intel Xeon).", "HSE06 single point in our DFT code, 4 runs (170 atoms): 686 to 1,830 s each on 16 vCPUs (AMD EPYC, Intel Xeon)."]}